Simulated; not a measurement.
{"material": "amorphous B₅₈Si₂₃N₁₉ at 2.611 g/cm³", "family": "covalent amorphous films", "design": {"base": "B", "second": "N", "second_percent": 19, "third": "Si", "third_percent": 23, "fourth": null, "fourth_percent": 0, "packing": 98}, "nominal_atomic_percent": {"B": 58.0, "N": 19.0, "Si": 23.0}, "method": "One cell of this glass, which learned potentials quenched from the melt and DFT then relaxed. One cell's values scatter about the glass's. Springs hindered gas molecules from forming while it was hot, and where there is Si they also hinder any O from bonding to C or H. The density is an input. So fast a quench leaves far more dangling bonds than a real film has, and the composition may really crystallise or unmix. VASP then calculated the cells in r²SCAN+rVV10 at one k-point, without spin. A cell counts as relaxed if no force is over 0.15 eV/Å. A learned potential proposes how the ions follow a strain or a field, and directions in which it slides are pinned. That can leave one cell's modulus a fifth too high. The moduli are Voigt's averages, an upper bound. Neighbours are counted within 0.4 Å of the sum of their covalent radii but not across four-membered rings, and their means are over the atoms other than hydrogen. The mean bond length averages each kind of bond's median, and leaves out bonds to hydrogen. The formation energy is from the elements' crystals and molecules, whose runs had their own cutoff and k-meshes, with no correction. The electrons' responses are plain r²SCAN's. The spectrum is of independent electrons on a finer mesh, with the empty bands raised by HSE06's shift. The index is at 633 nm, from ε∞ in a finite field, with that spectrum's dispersion. A defect's absorption can pull a cell's index below √ε∞.", "check_against_measurements": {"summary": "Against measurements on deposited films, at their measured densities, this method's mean error, and its root-mean-square error in a change, were: Young's modulus 15% high and 31% (9 cases, and 4 with no value); index 31% high and 76% (10 cases, and 7 with no value); dielectric constant κ 4% low and 23% (13 cases, and 1 with no value). Over amorphous materials of all sorts, they were 1% high and 2% for 50 bond lengths, and 1% high and 13% for 53 coordination numbers. The index did no better than predicting no change. No formation energy or thermal conductivity was compared.", "properties": {"Young's modulus": {"bar": "missed, with an error in a change of 31%, against a bar of 22% and 143% for predicting no change", "least_change_taken_as_resolved": "37%"}, "dielectric constant κ": {"bar": "missed, with an error in a change of 23%, against a bar of 15% and 40% for predicting no change", "least_change_taken_as_resolved": "27%"}, "mean bond length": {"bar": "missed, with an error in a change of 2.7% among films, against a bar of 2% and 22% for predicting no change", "least_change_taken_as_resolved": "4%"}, "mean coordination number": {"bar": "missed, with an error in a change of 13% (15% among films), against a bar of 10% and 69% for predicting no change", "least_change_taken_as_resolved": "17%"}}, "failed": {"refractive index": "an error in a change of 76%, against a bar of 3.5% and 18% for predicting no change"}}, "atoms_in_the_cell": {"B": 57, "N": 19, "Si": 23}, "density_g_per_cm3": 2.611, "youngs_modulus_gpa": 254.644, "mean_coordination": 4.505, "mean_bond_length_angstrom": 1.833, "formation_energy_ev_per_atom": -0.124, "pressure_gpa": 0.692, "bulk_modulus_gpa": 158.995, "shear_modulus_gpa": 103.256, "failures": [], "structure_from_the_learned_potential": {"cubic_cell_side_angstrom": 9.906, "positions_angstrom": {"B": [[1.463, 2.427, 0.277], [3.657, 7.251, 6.317], [8.869, 9.522, 7.023], [5.344, 0.062, 0.0], [2.0, 7.36, 5.727], [4.893, 2.499, 4.361], [1.896, 8.917, 8.77], [3.286, 2.283, 7.225], [3.752, 1.28, 4.29], [9.612, 8.665, 2.35], [8.088, 0.97, 4.355], [9.04, 9.605, 5.138], [8.723, 5.826, 2.986], [0.349, 0.376, 2.517], [0.007, 0.906, 4.184], [5.747, 8.282, 9.641], [5.981, 4.982, 5.26], [9.186, 2.967, 9.31], [3.229, 4.329, 0.358], [4.716, 1.588, 7.851], [7.36, 0.558, 2.822], [7.261, 6.425, 7.536], [5.881, 8.936, 6.698], [8.295, 7.186, 8.572], [0.39, 4.773, 7.2], [7.017, 9.644, 9.346], [0.618, 7.427, 6.728], [7.189, 9.696, 7.492], [6.319, 8.372, 5.104], [8.911, 8.188, 3.948], [6.182, 1.433, 1.931], [5.713, 3.635, 0.523], [9.65, 8.115, 7.942], [8.605, 0.1, 1.632], [4.729, 4.258, 4.353], [8.882, 1.498, 2.861], [8.873, 6.558, 4.395], [6.379, 5.02, 6.868], [2.873, 8.877, 5.987], [3.576, 9.51, 4.556], [7.143, 3.814, 5.931], [7.475, 9.255, 4.231], [1.905, 0.559, 1.907], [0.369, 5.672, 3.49], [2.481, 6.694, 9.84], [9.438, 6.349, 7.535], [1.971, 8.621, 4.442], [0.779, 4.864, 0.204], [4.593, 8.471, 5.609], [6.667, 8.096, 8.129], [5.86, 0.796, 6.743], [0.459, 9.149, 3.929], [7.868, 8.745, 2.615], [6.058, 5.301, 8.416], [6.327, 3.594, 4.338], [4.496, 1.702, 6.008], [4.553, 6.296, 1.187]], "N": [[8.158, 2.63, 8.349], [6.412, 4.708, 9.7], [2.837, 7.928, 9.158], [5.559, 7.277, 0.871], [0.277, 1.969, 9.552], [8.27, 0.08, 0.162], [3.525, 5.754, 0.3], [9.342, 4.304, 9.902], [6.469, 2.83, 1.491], [1.836, 3.868, 0.286], [7.668, 5.41, 2.078], [8.321, 6.935, 0.212], [0.518, 8.777, 9.255], [5.08, 0.739, 1.314], [4.349, 0.716, 8.985], [4.284, 3.359, 0.413], [1.112, 6.29, 0.269], [2.335, 1.471, 0.915], [8.953, 2.995, 2.714]], "Si": [[7.365, 3.68, 2.701], [0.065, 7.619, 0.674], [4.302, 5.579, 7.261], [4.214, 5.766, 3.171], [7.15, 6.566, 5.45], [6.768, 1.949, 5.425], [4.971, 7.902, 3.717], [3.077, 8.902, 2.649], [7.081, 7.277, 1.593], [0.462, 5.81, 5.547], [9.524, 0.402, 8.928], [2.126, 6.674, 3.623], [0.204, 1.217, 6.338], [2.238, 0.449, 7.264], [4.412, 7.919, 8.227], [7.978, 5.21, 0.336], [1.767, 2.066, 4.076], [8.91, 3.304, 6.826], [3.943, 1.675, 0.463], [3.221, 3.305, 5.386], [0.483, 3.738, 3.26], [6.703, 1.686, 8.379], [2.392, 4.152, 7.405]]}}, "structure_relaxed_by_dft": {"cubic_cell_side_angstrom": 9.906, "positions_angstrom": {"B": [[1.467, 2.477, 0.242], [3.706, 7.236, 6.444], [8.85, 9.608, 7.095], [5.245, 9.844, 9.844], [1.995, 7.284, 5.767], [4.82, 2.527, 4.386], [1.89, 8.972, 8.778], [3.151, 2.223, 7.129], [3.699, 1.238, 4.09], [9.644, 8.645, 2.399], [8.064, 0.972, 4.367], [9.031, 9.603, 5.172], [8.688, 5.843, 2.991], [0.408, 0.356, 2.545], [0.004, 0.918, 4.194], [5.769, 8.223, 9.663], [5.99, 4.973, 5.305], [9.194, 3.061, 9.326], [3.319, 4.335, 0.184], [4.499, 1.45, 7.727], [7.362, 0.505, 2.851], [7.432, 6.437, 7.57], [5.818, 8.998, 6.831], [8.37, 7.295, 8.619], [0.364, 4.751, 7.146], [6.995, 9.556, 9.37], [0.614, 7.506, 6.746], [7.174, 9.748, 7.556], [6.335, 8.37, 5.196], [8.931, 8.177, 3.999], [6.183, 1.358, 1.953], [5.873, 3.354, 0.225], [9.712, 8.219, 7.974], [8.608, 0.074, 1.672], [4.661, 4.289, 4.326], [8.863, 1.48, 2.87], [8.811, 6.53, 4.415], [5.981, 4.642, 6.97], [2.892, 8.709, 6.0], [3.582, 9.608, 4.75], [7.061, 3.781, 5.956], [7.488, 9.246, 4.284], [2.008, 0.606, 1.916], [0.318, 5.656, 3.492], [2.546, 6.731, 9.765], [9.404, 6.445, 7.442], [2.007, 8.566, 4.449], [0.831, 4.917, 0.185], [4.65, 8.455, 5.641], [6.715, 8.127, 8.179], [5.848, 0.898, 6.858], [0.5, 9.136, 3.96], [7.917, 8.698, 2.655], [6.541, 5.128, 8.373], [6.277, 3.596, 4.345], [4.421, 1.556, 5.857], [4.575, 6.256, 1.066]], "N": [[8.188, 2.685, 8.34], [6.581, 4.639, 9.683], [2.868, 8.022, 9.162], [5.596, 7.224, 0.867], [0.262, 2.022, 9.551], [8.222, 0.1, 0.216], [3.621, 5.759, 0.082], [9.376, 4.382, 0.043], [6.449, 2.71, 1.493], [1.891, 3.9, 0.156], [7.591, 5.431, 2.133], [8.457, 6.983, 0.156], [0.54, 8.868, 9.332], [4.965, 0.642, 1.369], [4.338, 0.733, 8.977], [4.349, 3.354, 0.291], [1.201, 6.336, 0.268], [2.333, 1.529, 0.877], [8.89, 2.985, 2.695]], "Si": [[7.287, 3.654, 2.662], [0.091, 7.623, 0.701], [4.112, 5.372, 6.634], [4.075, 5.763, 3.075], [7.154, 6.558, 5.547], [6.704, 1.932, 5.415], [5.0, 7.816, 3.691], [3.805, 9.626, 2.597], [6.69, 7.236, 2.192], [0.44, 5.903, 5.57], [9.483, 0.456, 9.011], [2.035, 6.672, 3.682], [0.132, 1.223, 6.325], [2.167, 0.386, 7.166], [4.416, 8.055, 8.181], [8.013, 5.355, 0.39], [1.751, 2.066, 3.99], [8.872, 3.331, 6.807], [3.935, 1.719, 0.411], [3.137, 3.31, 5.36], [0.414, 3.757, 3.189], [6.638, 1.914, 8.551], [2.29, 4.074, 7.491]]}}, "run_times": ["melt and quenches on learned NEPs in LAMMPS, and an anneal on PET-MAD-S 1.6, 6 runs (99 to 101 atoms): 6,782 to 7,011 s each on 4 vCPUs (AMD EPYC).", "r²SCAN+rVV10 relaxation in VASP, 6 runs (99 to 101 atoms): 375 to 778 s each on 16 vCPUs (AMD EPYC, Intel Xeon).", "r²SCAN response to a field in VASP, 3 runs (99 to 101 atoms): 502 to 1,038 s each on 16 vCPUs (Intel Xeon).", "r²SCAN+rVV10 force constants in VASP, 3 runs (99 to 101 atoms): 536 to 724 s each on 16 vCPUs (AMD EPYC).", "r²SCAN+rVV10 elastic constants in VASP, 6 runs (99 to 101 atoms): 494 to 1,042 s each on 16 vCPUs (AMD EPYC, Intel Xeon).", "HSE06 levels in VASP, 4 runs (99 to 101 atoms): 43 to 91 s each on 16 vCPUs (AMD EPYC, Intel Xeon).", "r²SCAN optical spectrum in VASP, 4 runs (99 to 101 atoms): 199 to 335 s each on 16 vCPUs (AMD EPYC).", "r²SCAN response to a field in VASP, with no result: 61 s on 16 vCPUs (AMD EPYC)."]}